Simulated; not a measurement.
{"formula": "Ni2ZnGe", "space_group": "Fm-3m", "property": "shifts of the vibrations at Γ with pressure", "method": {"name": "harmonic modes at Γ, from force constants by perturbation theory in r²SCAN, in cells with 2% less and more volume, with the shape and atoms relaxed", "program": "The DFT code, with our own scripts for the modes and their slopes", "known_error": "In our only test on a metal, Sb, the slope was nearly twice the measured one, while in 14 insulators without moments, half of 62 measured slopes, all under 10 cm⁻¹ per GPa, were met within 0.4."}, "notes": ["A Grüneisen parameter is −d ln ν/d ln V, and a slope is that times the frequency over the bulk modulus, both at zero pressure and 0 K.", "In our tests, two codes' Grüneisen parameters differed by up to 0.15 for lines above 170 cm⁻¹, and mostly by up to 0.4 for those from 90 to 150, and none under 90 was compared. For a line near 90 cm⁻¹ that pressure softens fast, they were −5.9 and −4.4.", "In our tests on 20 non-magnetic metals in r²SCAN, 1.5 times the k-points along each axis changed the highest line's Grüneisen parameter by 3% or less in 18, and by 10 and 14% in the other two.", "The k-points can move a metal's low modes far: in our tests a denser mesh raised one by half in one metal, and made a large imaginary one real in another."], "caution": "Some of these results are doubtful; see the notes after them.", "structure": {"cell": {"a": 5.736}, "sites": [["Ni", "8c", 0.25, 0.25, 0.25], ["Zn", "4a", 0, 0, 0], ["Ge", "4b", 0.5, 0.5, 0.5]], "relaxed_in": "r²SCAN", "starting_structure": "a calculated one from the Materials Project"}, "values": {"highest_mode_slope_cm-1_per_GPa": 2.9, "highest_mode_gruneisen_parameter": 2.37, "least_gruneisen_parameter_of_modes_from_50_cm-1": 2.19, "modes": [{"frequency_cm-1": 148, "symmetry": "T2g", "allowed_in": "Raman", "gruneisen_parameter": 3.9, "slope_cm-1_per_GPa": 3.3, "kinetic_energy_and_motion": "Ni 100%"}, {"frequency_cm-1": 193, "symmetry": "T1u", "allowed_in": "infrared", "gruneisen_parameter": 2.19, "slope_cm-1_per_GPa": 2.4, "kinetic_energy_and_motion": "Ge 66%, Zn 28%; stretches Ni–Ge"}, {"frequency_cm-1": 219, "symmetry": "T1u", "allowed_in": "infrared", "gruneisen_parameter": 2.37, "slope_cm-1_per_GPa": 2.9, "kinetic_energy_and_motion": "Ni 48%, Zn 46%"}], "bulk_modulus_GPa": 177}, "ground_state": {"method": "r²SCAN", "program": "dft", "energy_above_hull_meV_per_atom": 49, "magnetic_order": "none"}, "notes_on_the_results": {"notes": ["If it's really a metal, free electrons largely hide the infrared lines.", "A separate calculation of its harmonic spectrum, by frozen waves, found no imaginary mode at its own wavevectors."]}, "run_times": {"this_property": ["r²SCAN relaxation in a fixed cell, 3 runs (4 atoms, 16×16×16 k-mesh, 1 step): 7 to 12 s each on 4 vCPUs (AMD EPYC), summing to 27 s.", "r²SCAN DFPT Γ-point phonons with their ground state, 3 runs (4 atoms, 16×16×16 k-mesh): 2.5 to 3.0 min each on 16 vCPUs (AMD EPYC), summing to 8.2 min.", "Together these used 2.2 vCPU-hours."]}}